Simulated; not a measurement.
{"formula": "NiSc7Br12", "space_group": "R-3", "property": "refractive index and optical absorption", "method": {"name": "r²SCAN+rVV10 by independent particles, moved to HSE06's gap, without excitons, local fields, phonons or spin–orbit coupling", "program": "dft", "known_error": "We have no test on magnets, and in our tests on 54 other crystals with direct gaps over 1.2 eV, it missed the refractive index measured below the gap by 3% on average."}, "notes": ["The onsets share the error of HSE06's gap. We have no test on such magnets, and in our tests on 44 magnetic insulators of 3d metals HSE06 missed the measured gap by 0.7 eV on average.", "Coordinates of k are in the reciprocal axes of the conventional cell.", "The remaining notes are on the crystal's structure and ground state.", "Without a U, the gap in r²SCAN+rVV10 of a compound with moments on an open d shell can be several times too narrow.", "r²SCAN+rVV10 can choose the wrong magnetic order, or give one to a crystal that really has none."], "caution": "Some of these results are doubtful; see the notes after them.", "values": {"refractive_index_at_long_wavelengths": 2.67, "electronic_permittivity": 7.12, "refractive_index_at_589_nm": 2.5, "refractive_index_at_589_nm_by_polarisation": {"across c": 2.75, "along c": 1.94}, "birefringence_at_long_wavelengths": 0.234, "birefringence_at_589_nm": 0.818, "abbe_number": null, "onset_of_direct_absorption_at_1_per_μm_eV": 1.09, "onset_above_band_gap_eV": 0.14, "onset_of_direct_absorption_at_10_per_μm_eV": 1.11, "direct_absorption_at_589_nm_per_μm": 20, "efficiency_of_an_ideal_solar_cell_0.5_μm_thick_by_direct_absorption_percent": 26.5}, "structure": {"cell": {"a": 13.79, "c": 9.422}, "sites": [["Ni", "3a", 0, 0, 0], ["Sc", "3b", 0, 0, 0.5], ["Sc", "18f", 0.0451, 0.1616, 0.8521], ["Br", "18f", 0.0213, 0.5861, 0.6607], ["Br", "18f", 0.0518, 0.1815, 0.3364]], "relaxed_in": "r²SCAN+rVV10", "starting_structure": "a calculated one from the Materials Project"}, "ground_state": {"method": "r²SCAN+rVV10", "program": "dft", "energy_above_hull_meV_per_atom": 0, "magnetic_order": "ferromagnetic", "kind_of_order_is_decided_in_this_method": false}, "notes_on_the_results": {"notes": ["Every transition is moved up by 0.70 eV, which makes the least direct gap 1.09 eV, as in HSE06. The band gap in HSE06 is 0.94 eV, and without a phonon or the flip of a spin nothing is absorbed between the two.", "The transition across r²SCAN+rVV10's least direct gap, at a point near k = (0.36, 0.48, 0.09), is weak: its Kane energy 2|p|²/m is 0.05 eV, as a mean over polarisations (0.02 across c and 0.09 along c). The first transition at that point whose mean Kane energy is 1 eV or more lies 2.57 eV higher. But absorption is strong just above that gap, so the transition across the least direct gap doesn't describe the edge.", "Up to 8 eV, the mean ε₂, smoothed, has peaks of 6.3 at 1.7 eV, 2.6 at 3.0 eV, 6.0 at 3.7 eV and 5.4 at 5.4 eV.", "Light of 589 nm lies above the direct gap, so the index there is the real part of a complex one, which we haven't tested and which can change fast with the wavelength. The mean index doesn't rise from 656 nm to 486, where it is 2.34 and 1.96, so it has no Abbe number.", "Sunlight (AM1.5G) offers 51.4 mA/cm² above the band gap of 0.94 eV, of which a film 500 nm thick on a mirror, with no reflection at its front, absorbs 44.2 by direct transitions. With only the radiative loss of a perfect absorber with that gap, a film's efficiency would be 26.5%. That is as uncertain as the absorption near the edge.", "The shift exceeds the gap that it corrects, so the strength of the absorption near the edge is uncertain. Where that absorption is strong, the index is uncertain too, even at long wavelengths. In a magnet one shift for all transitions is crude, and those within an ion's own shell, which colour many such crystals, are missing.", "The remaining notes are on the crystal's structure and ground state.", "The magnetic order is undecided, since the lowest states are too close to rank with confidence. The spins lie 8.6 Å or more apart and hardly couple, so they would be paramagnetic at all but the lowest temperatures."]}, "run_times": {"this_property": ["HSE06 single point with band energies (20 atoms, 3×3×3 k-mesh, bands at 4 k-points, spin-polarised): 98 s on 16 vCPUs (AMD EPYC).", "PBEsol+U single point (20 atoms, 2×2×2 k-mesh, spin-polarised): 23 s on 4 vCPUs (AMD EPYC).", "HSE06 single point (20 atoms, 3×3×3 k-mesh, spin-polarised): 4.5 min on 16 vCPUs (AMD EPYC).", "r²SCAN+rVV10 single point with independent-particle optics, 2 runs (20 atoms, 128 k-points, spin-polarised): 75 s (1 k-point for the optics, 66 empty bands) and 44 min (134 empty bands) on 16 vCPUs (AMD EPYC).", "Together these used 14 vCPU-hours."]}}